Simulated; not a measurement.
{"title": "A matched pair for the selective deposition of Ir: Ir(MeCp)(chd), with no inhibitor, on Cu(111) and on SiO₂", "precursor": "Ir(MeCp)(chd) [(1,3-cyclohexadiene)(methylcyclopentadienyl)iridium]", "co-reactant": "H₂ [hydrogen]", "series": ["Selective deposition: each precursor, with no inhibitor, on two surfaces. The first is bare Cu(111), and the second is amorphous SiO₂ with 4.1 OH per nm²"], "method": "Plane-wave PAW DFT, on periodic slabs. Learned potentials quenched any glass and proposed the poses and paths, and r²SCAN+rVV10 refined the lowest, so it gives the structures, bond lengths and charges. The other functionals' energies are single points on those structures, with hybrids only where the slab has a gap. A lower pose or path may exist, and only a few sorts of first reaction were searched.", "known_errors": "Such calculations failed our test of whether they predict a measured selectivity. A kinetic rule, which we fixed beforehand, turned their energies into a call of growth on one surface, on the other, or with no selectivity. It was right for 22 of 50 published cases (44%), where always saying “no selectivity” is right for 25. Of the 25 selective cases it got 6 and had 3 backwards, and it called 9 of the other 25 selective. Where all the functionals agreed it was right for 19 of 38. On 24 further cases it got 11, as does that same guess. This tests the slabs, the energies and that rule together, and says nothing of any one energy's accuracy. The simpler comparisons of rates that are given here weren't tested themselves, and neither they nor the methods' agreement should be read as a forecast of whether or where a film grows. Each surface is one small, ideal patch, which is taken to stay as it is. A rate is that of the most reactive site that was found, however scarce, so a face with few such sites can seem as reactive as one with many. Steps, grain boundaries, dirt, later reactions, the precursor's decomposition in the gas and the growth of nuclei are left out, so a ratio of first steps' rates isn't a film's selectivity. This method's transition states missed our check against measurements: r²SCAN+rVV10 put 18 of 19, mostly of small molecules on silicon and metals, lower against the gas than experiments do, and was off by 0.38 eV on average (76% of their mean size, or 3.7 decades in a rate at 250 °C), and rev-vdW-DF2 by 0.30 eV (59%). A second check judged r²SCAN+rVV10's mean errors by pass marks that we fixed beforehand. Its measurements are mostly of small molecules, and its desorptions mostly of weakly bound ones, near 200 K. The 55 free-energy barriers to desorption from metals were 22% off, mostly too high, which passes, but is no better than guessing one value for all (rev-vdW-DF2 was 30% off, mostly too low, and misses). Without Au and Ag r²SCAN+rVV10's error is 32%, which would miss. The 31 on bare oxides and graphite were 18% off, which passes (rev-vdW-DF2 was 29% off, and misses). The 20 prefactors of desorption were 1.5 decades off, mostly too high, which only just passes, but is no better than guessing one value for all. The 16 free-energy barriers to a first reaction on metals were 26% off, mostly too low, which misses (rev-vdW-DF2 was 26% off, mostly too low, and misses). The 14 free-energy barriers to a layer's decomposition on metals were 51% off, mostly too high, which misses, and is no better than guessing one value for all (rev-vdW-DF2 was 50% off, and misses). The worst was four times too high, in a perfect layer that left its fragments no free site, and 3 more layers gave no value. The 10 chances that a precursor reacts at a collision were 4.2 decades off, too high in 8, which misses, and is no better than guessing one value for all (rev-vdW-DF2 was 4.0 decades off, too high in 8, and misses). About half of those references are our estimates from the dose that saturates a face, whereas the calculation is for its best site. The 12 chances that H₂ or CH₄ reacts at a collision with a metal were 1.6 decades off, too high in 12, which passes (rev-vdW-DF2 was 1.0 decades off, too high in 10, and passes). The 43 full layers' densities were 27% off, which misses. On metals the outcome was right for 42 of 43 molecules that react on heating, and 18 of 27 that leave whole, which misses. Another 5 of its slowest cases hadn't ended. No rate was checked for a precursor of Mo, Ru or Hf, on a native oxide, or for any precursor on a layer. The SiO₂ slab isn't in its lowest form. The values here count from the slab as it was prepared, unless they say otherwise.", "definitions": "Energies are electronic ones, in eV, with no zero-point term. A binding energy, a top and a reaction energy count from the surface and the molecule apart, and are negative where they lie lower. A reaction's top is its highest saddle, or what stands in for one, and its products may lie higher still. Its barrier is that top above the whole molecule's bound state, as it's given. No barrier was searched between that state and the gas or a path's start, so the desorption barrier is taken as the binding's size. A reaction's values are those of the site where its path was followed, and its product may lie lower at another. A table of the fastest reaction's rates takes each method's own fastest at each temperature. A star marks what is bound to the surface, and ·H a molecule or ligand that has taken up a hydrogen.", "rates": {"about": "Rates are by transition-state theory, from each named method's energies on r²SCAN+rVV10's structures, with a value for each temperature. The spread is the range of the methods' logarithms. rev-vdW-DF2 and optB88-vdW are close kin, so their agreement shows little. Gases are ideal, with their translation, rigid rotation, symmetry number and spin. Calculated vibrations are r²SCAN+rVV10's harmonic ones, of the whole molecule and of the surface's light atoms that it engages. A small imaginary one counts as real, and any under 50 cm⁻¹ is raised to that. Estimated vibrations come from a rule of ours, which turns a gas's rigid motions into soft vibrations and is fitted to calculated ones, so their prefactors are only typical ones. On 919 calculated states, most of them outside that fit, it misses the free energy's thermal part by 12% on average (about 13-fold in a rate at 280 °C), and by far more with bulky ligands, so it's shifted to match a like calculated state where there is one. Every site is taken to cover 0.2 nm², to match the calculated one, to ignore its neighbours and to trap each molecule that strikes it while it's empty. Desorption follows from that by detailed balance. “At once” marks a constant over kT/h, about 10¹³ s⁻¹, where this theory fails and no spread is given. A reaction's rate is how fast an unreacted site is converted for good, if that were its only reaction. A product can fall back until its by-product leaves, or until a further step uses it up, which is assumed to take a second. Only the time that a site spends unreacted is counted, so a rate can exceed that step's. An H atom that splits off an arriving molecule on a metal is assumed not to return. The rate includes the wait for a molecule, so it can't exceed the collisions, and methods that all reach that limit may still differ on the barrier. Tunnelling, other conformers and a weakly bound molecule's free gliding are left out, so the spread isn't the whole error. These are single steps on an ideal face, and not rates of growth.", "celsius": [150, 250, 350], "pressures_Pa": {"precursor": 10, "co-reactant": 100}}, "surfaces": {"Cu(111)": {"is": "bare Cu(111)", "work_function_eV": {"r²SCAN+rVV10": 4.93}}, "SiO₂": {"is": "amorphous SiO₂ with 4.1 OH per nm²", "note": "This is one patch of 1.5 nm² of one glass, whose sites differ from each other and from other patches'. It has strained small rings, and hollows about 5 Å deep.", "slab's_band_edges_from_the_vacuum_eV": {"r²SCAN+rVV10": {"highest_filled": -8.15, "lowest_empty": -1.93}, "HSE06-D3(BJ)": {"highest_filled": -9.09, "lowest_empty": -1.75}}}}, "precursor_on_the_clean_surfaces": {"Cu(111)": {"cell": "0.88 nm², 64 atoms before the gas, 4×4 k-points and 570 eV", "whole_molecule": {"shortest_distances_Å": {"its C to the face's Cu": 2.74}, "bader_charge_of_the_bound_molecule_e": 0.03, "binding_energy_eV": {"r²SCAN+rVV10": -0.92, "rev-vdW-DF2": -0.67, "optB88-vdW": -0.82, "spread": "0.25 eV (27%)"}, "vibrations": "calculated", "desorption": {"log10_prefactor_per_second_at_250_C": 17.2, "log10_rate_constant_per_second": {"r²SCAN+rVV10": [7.3, 9.2, 10.5], "rev-vdW-DF2": [10.3, 11.7, 12.6], "optB88-vdW": [8.5, 10.2, 11.3], "spread": [3.0, 2.5, 2.1]}}}, "fastest_reaction_by_r²SCAN+rVV10_at_250_C": {"equation": "Ir(MeCp)(chd) → Ir(chd)* + MeCp*", "doubts": ["Some of these results are doubtful; see the notes after them."], "sort": "scission of its Ir–MeCp bond", "lengths_at_its_top_Å": {"Ir–C, parting": 2.44}, "bader_charge_of_the_gas's_atoms_at_its_end_e": -0.49, "reaction_energy_eV": {"r²SCAN+rVV10": -1.58, "rev-vdW-DF2": -0.97, "optB88-vdW": -1.16, "spread": "0.61 eV (39%)"}, "vibrations": "calculated", "log10_prefactor_per_second_at_250_C": 12.7, "notes_on_the_results": {"doubts": ["Its reaction energy is that of a lower form of the product, to which no way was calculated."]}}, "log10_rate_of_the_fastest_reaction_per_site_per_second": {"r²SCAN+rVV10": [-0.3, -0.4, -0.7], "rev-vdW-DF2": [-3.9, -3.6], "optB88-vdW": [-1.3, -2.0, -2.8]}, "other_reactions": [{"equation": "Ir(MeCp)(chd) → Ir(MeCp)* + chd*", "r²SCAN+rVV10": {"reaction_energy_eV": -1.0}, "notes_on_the_results": {"doubts": ["At 250 °C its product mostly falls back."]}}, {"equation": "Ir(MeCp)(chd) → C₁₂H₁₄Ir* + H*, by C–H scission", "doubts": ["Some of these results are doubtful; see the notes after them."], "r²SCAN+rVV10": {"reaction_energy_eV": -0.84}, "notes_on_the_results": {"doubts": ["Its reaction energy is that of a lower form of the product, to which no way was calculated."]}}]}}, "co_reactant_on_the_clean_surface": {"Cu(111)": {"cell": "0.88 nm², 64 atoms before the gas, 4×4 k-points and 510 eV", "whole_molecule": {"shortest_distances_Å": {"its H to the face's Cu": 2.99}, "bader_charge_of_the_bound_molecule_e": -0.01, "binding_energy_eV": {"r²SCAN+rVV10": -0.04, "rev-vdW-DF2": -0.04, "optB88-vdW": -0.06, "spread": "0.02 eV"}, "vibrations": "calculated", "desorption": {"log10_prefactor_per_second_at_250_C": 11.4, "log10_rate_constant_per_second": {"r²SCAN+rVV10": [11.9, 11.8, 11.7], "rev-vdW-DF2": [12.0, 11.9, 11.8], "optB88-vdW": [11.8, 11.7, 11.6], "spread": [0.2, 0.2, 0.2]}}}, "fastest_reaction_by_r²SCAN+rVV10_at_250_C": {"equation": "H₂ → H* + H*", "doubts": ["Some of these results are doubtful; see the notes after them."], "sort": "scission of its H–H bond", "lengths_at_its_top_Å": {"H–H, parting": 0.91}, "bader_charge_of_the_gas's_atoms_at_its_end_e": -0.6, "barrier_eV": {"r²SCAN+rVV10": 0.37, "rev-vdW-DF2": 0.57, "optB88-vdW": 0.68, "spread": "0.31 eV (84%)"}, "top_eV": {"r²SCAN+rVV10": 0.33, "rev-vdW-DF2": 0.53, "optB88-vdW": 0.62, "spread": "0.29 eV (88%)"}, "reaction_energy_eV": {"r²SCAN+rVV10": -0.73, "rev-vdW-DF2": -0.38, "optB88-vdW": -0.28, "spread": "0.45 eV (62%)"}, "vibrations": "calculated", "log10_prefactor_per_second_at_250_C": 9.6, "notes_on_the_results": {"doubts": ["By r²SCAN+rVV10 at 250 °C its H could return within a second, so its rate holds only if that H is carried off.", "Its reaction energy is that of a lower form of the product, to which no way was calculated."]}}, "log10_rate_of_the_fastest_reaction_per_site_per_second": {"r²SCAN+rVV10": [0.7, 1.4], "rev-vdW-DF2": [-1.7, -0.6, 0.2], "optB88-vdW": [-2.8, -1.5, -0.6]}}}, "comparison": {"about": "These are calculated steps on ideal slabs, and no forecast of whether or where a film grows, even where the methods agree. A rule that we built on such steps called 22 of 50 published cases of selective deposition rightly (44%), where always saying “no selectivity” gets 25. What follows comes from the same states as the rates above. The precursor's uptake is how often an empty site gains it for at least a second. Where the bound molecule stays that long, every collision is assumed to count, less any that a calculated saddle before that state turns back. Otherwise it's the collisions times the chance of its likeliest reaction that leaves its central atom there. It has a range where a product can fall back or carry that atom off, or where the whole molecule, if it ignored its neighbours, would fill most sites but leaves within a second, as the further step that uses that state up takes a second or no time. Where r²SCAN+rVV10 has a by-product leave within that second, its calculated exit is the further step, and gives no range.", "log10_of_the_precursor's_uptake_on_Cu(111)_over_that_on_SiO₂": {"rev-vdW-DF2": ["-3.1 to -0.4", "-3.1 to 0.8", "-2.4 to -0.1"], "optB88-vdW": ["-5.4 to -2.5", "-4.3 to -0.7", "-4.4 to -0.7"]}, "at_250_C": "By r²SCAN+rVV10, on Cu(111) the precursor is taken up by reacting (Ir(MeCp)(chd) → Ir(chd)* + MeCp*), at about 10^0 s⁻¹. On SiO₂ the precursor is taken up by reacting (O–H* + Ir(MeCp)(chd) → O–Ir(MeCp)(chd·H)* (one of its paths)), at about 10^-5 s⁻¹, or at about 10^-1 s⁻¹ if the product of another path (O–H* + Ir(MeCp)(chd) → O–Ir(MeCp)(chd·H)* (one of its paths)), which can fall back, is used up at once. Its calculated uptake is left undecided between the two by all 3 methods."}}